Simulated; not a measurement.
{"formula": "SrFeF5", "space_group": "Cm", "property": "magnetic ordering temperature, exchange couplings and magnons", "method": {"name": "r²SCAN+U (U = 2.5 eV on Fe) fit to collinear orders' energies, with a classical Monte Carlo", "program": "The DFT code and UppASD 6.0.2", "known_error": "On oxides and fluorides with a U it was mostly too low, and came within a quarter of the measured ordering temperature for 7 of 9 in our first test but only 1 of 11 in a second, where it gave 0.1 to 2 times the measured one, and it was far too high for a ferromagnetic iodide."}, "notes": ["The couplings are from the energies of collinear orders, with the relaxed crystal held. 20 runs were made, in cells of up to 28 atoms. The k-meshes have 24 to 48 points.", "The Curie–Weiss temperature is much rougher than an ordering temperature, and can have the wrong sign where couplings compete.", "A coupling's neighbours are the number of such pairs that an atom of its first site has, on average.", "With the same couplings, quantum spins S would have mean-field and Curie–Weiss temperatures (S + 1)/S times as large as these classical ones.", "With a U the couplings and magnons may still be too strong. Classical spins order too low, which can hide that in the temperature.", "The remaining notes are on the crystal's structure and ground state.", "In our tests on five chlorides and bromides, the gap in r²SCAN with a U was up to 1.5 eV too narrow. We have tested no fluoride, whose gap may be several eV too narrow.", "r²SCAN+U can choose the wrong magnetic order, or give one to a crystal that really has none."], "caution": "Some of these results are doubtful; see the notes after them.", "structure": {"cell": {"a": 9.572, "b": 3.983, "c": 5.457, "beta": 91.39}, "sites": [["Sr", "2a", 0, 0, 0], ["Fe", "2a", 0.3236, 0, 0.5345], ["F", "2a", 0.1569, 0, 0.3509], ["F", "2a", 0.2337, 0, 0.8425], ["F", "2a", 0.4315, 0, 0.2397], ["F", "2a", 0.4965, 0, 0.737], ["F", "2a", 0.8425, 0, 0.5499]], "relaxed_in": "r²SCAN+U (U = 2.5 eV on Fe)", "starting_structure": "a calculated one from the Open Quantum Materials Database"}, "values": {"neel_temperature_K": null, "mean_field_temperature_K": 183, "curie_weiss_temperature_K": -183, "model_keeps_the_order": true, "magnon_bandwidth_meV": 19, "fastest_magnon_speed_km_per_s": 11, "mean_spins_with_what_they_induce_μB": {"Fe": 5.0}, "chief_couplings": [{"pair": "Fe–Fe", "distance_Å": 3.98, "neighbours": 2, "spins": "opposed", "J_meV": -23.4}, {"pair": "Fe–Fe", "distance_Å": 5.46, "neighbours": 2, "spins": "opposed", "J_meV": -0.24}]}, "ground_state": {"method": "r²SCAN+U", "program": "dft", "energy_above_hull_meV_per_atom": 51, "magnetic_order": "antiferromagnetic"}, "notes_on_the_results": {"notes": ["They are fitted to E = −Σ J e·e over pairs of unit vectors, so a positive J favours parallel spins. There are 7 couplings, out to 7.7 Å, which take in those of longer bonds. Of the couplings, 5 are too small to tell from none, and taken as none. The fit misses the energies by 0.13 meV per spin, where those energies span 47 meV per spin.", "All of one atom's couplings add up to: Fe +47.4 meV. In such a sum each counts as positive where it favours this order. In the model, parallel spins lie 47 meV per spin above this order, with the structure held.", "In the model this order is stable against every small turn, so no spiral, canting or other order lies lower.", "In a classical Monte Carlo (UppASD) it orders at 19 K, against 183 K in mean field. Its couplings of over a twentieth of the strongest join the spins only into chains. The Monte Carlo's figure then rests on what little holds the order together, and on the shape of the sample that was simulated, so it isn't given as a value. Whether and where the real crystal orders would also depend on quantum fluctuations and on the anisotropy, which is left out.", "The magnons are from linear spin-wave theory without anisotropy. The long waves' speed in the slowest direction couldn't be settled.", "The remaining notes are on the crystal's structure and ground state.", "The crystal's relaxation moved far from the starting structure.", "The crystal lies 51 meV per atom above another structure of this formula, a measured one (COD 1525539) in space group P2_1/c."]}, "run_times": {"this_property": ["r²SCAN+U single point, 10 runs (14 atoms, spin-polarised): from 9 s to 14 s (both of those: 48 k-points) on 4 vCPUs (AMD EPYC), summing to 1.9 min.", "r²SCAN+U single point, 10 runs (28 atoms, spin-polarised): from 10 s to 28 s (both of those: 3×3×3 k-mesh) on 16 vCPUs, summing to 3.3 min.", "UppASD, classical Heisenberg Monte Carlo temperature scan with the model's ground state and spin waves (2 spins and 4 couplings per cell, supercells of some thousands of spins): 26 s on 16 vCPUs (AMD EPYC).", "Together these used 68 vCPU-minutes."]}}